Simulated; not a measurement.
{"formula": "SrLaMnNbO6", "space_group": "Pc", "property": "magnetic ordering temperature, exchange couplings and magnons", "method": {"name": "r²SCAN+U (U = 1.7 eV on Mn) fit to collinear orders' energies, with a classical Monte Carlo", "program": "The DFT code and UppASD 6.0.2", "known_error": "On oxides and fluorides with a U it was mostly too low, and came within a quarter of the measured ordering temperature for 7 of 9 in our first test but only 1 of 11 in a second, where it gave 0.1 to 2 times the measured one, and it was far too high for a ferromagnetic iodide."}, "notes": ["These values belong to the calculated collinear order, which may well not be the real one, and another order would have others.", "The couplings are from the energies of collinear orders, with the relaxed crystal held. 21 runs were made, in cells of up to 40 atoms. The k-meshes have 16 to 36 points.", "The Curie–Weiss temperature is much rougher than an ordering temperature, and can have the wrong sign where couplings compete.", "A coupling's neighbours are the number of such pairs that an atom of its first site has, on average.", "With the same couplings, quantum spins S would have mean-field and Curie–Weiss temperatures (S + 1)/S times as large as these classical ones.", "With a U the couplings and magnons may still be too strong. Classical spins order too low, which can hide that in the temperature.", "The remaining notes are on the crystal's structure and ground state.", "In our tests on oxides of divalent Mn or Ni, the gap in r²SCAN with a U was mostly too narrow, by up to 1.8 eV.", "r²SCAN+U can choose the wrong magnetic order, or give one to a crystal that really has none."], "caution": "Some of these results are doubtful; see the notes after them.", "values": {"neel_temperature_K": 8.1, "mean_field_temperature_K": 15, "curie_weiss_temperature_K": -38, "model_keeps_the_order": null, "magnon_bandwidth_meV": null, "mean_spins_with_what_they_induce_μB": {"Mn": 5.0}, "chief_couplings": [{"pair": "Mn–Mn", "distance_Å": 5.69, "neighbours": 2, "spins": "half opposed", "J_meV": -0.62}, {"pair": "Mn–Mn", "distance_Å": 5.69, "neighbours": 4, "spins": "25% opposed", "J_meV": -0.43}, {"pair": "Mn–Mn", "distance_Å": 5.74, "neighbours": 4, "spins": "half opposed", "J_meV": -0.58}, {"pair": "Mn–Mn", "distance_Å": 5.79, "neighbours": 2, "spins": "opposed", "J_meV": -0.64}, {"pair": "Mn–Mn", "distance_Å": 8.06, "neighbours": 2, "spins": "opposed", "J_meV": -0.58}, {"pair": "Mn–Mn", "distance_Å": 8.11, "neighbours": 2, "spins": "opposed", "J_meV": -1.11}]}, "structure": {"cell": {"a": 5.677, "b": 5.791, "c": 9.856, "beta": 125.14}, "sites": [["Sr", "2a", 0, 0.213, 0], ["La", "2a", 0.4795, 0.298, 0.4974], ["Mn", "2a", 0.2411, 0.2454, 0.7497], ["Nb", "2a", 0.7423, 0.2465, 0.2502], ["O", "2a", 0.0763, 0.0562, 0.2983], ["O", "2a", 0.4302, 0.4509, 0.2134], ["O", "2a", 0.5091, 0.0391, 0.7026], ["O", "2a", 0.5792, 0.2791, 0.0122], ["O", "2a", 0.8869, 0.2251, 0.4903], ["O", "2a", 0.994, 0.4798, 0.7977]], "relaxed_in": "r²SCAN+U (U = 1.7 eV on Mn)", "starting_structure": "a calculated one from the Materials Project"}, "ground_state": {"method": "r²SCAN+U", "program": "dft", "energy_above_hull_meV_per_atom": 0, "magnetic_order": "antiferromagnetic"}, "notes_on_the_results": {"notes": ["They are fitted to E = −Σ J e·e over pairs of unit vectors, so a positive J favours parallel spins. There are 8 couplings, out to 8.1 Å, which take in those of longer bonds. The fit misses the energies by 0.02 meV per spin, where those energies span 6.9 meV per spin.", "All of one atom's couplings add up to: Mn +3.87 meV. In such a sum each counts as positive where it favours this order. In the model, parallel spins lie 6.9 meV per spin above this order, with the structure held.", "Cooled in UppASD, the model ends in a spiral or canted state, 0.01 meV per spin below this order. That gain is 0.6% of the cooled state's energy. In that state the Mn–Mn pairs at 5.74 Å that are opposed in this order have a mean cosine of 0.00, and the Mn–Mn pairs at 5.74 Å that are parallel in this order have a mean cosine of 0.00. The gain is under twice what the fit misses its own energies by, so it doesn't show which state is really lower.", "In a classical Monte Carlo (UppASD) the cooled state orders at 8.1 K, against 15 K in mean field. That state isn't the collinear order that was calculated, but is nearly level with it and has no net moment either, so its temperatures are taken for the crystal's. Couplings that oppose this order cancel 44% of those that favour it. The Monte Carlo's figure is sensitive to errors in that share."]}, "run_times": {"this_property": ["r²SCAN+U single point, 20 runs (spin-polarised): from 14 s (20 atoms, 36 k-points) to 35 s (40 atoms, 18 k-points) on 16 vCPUs (AMD EPYC), summing to 8.3 min.", "r²SCAN+U single point (20 atoms, 36 k-points, spin-polarised): 35 s on 4 vCPUs (AMD EPYC).", "UppASD, classical Heisenberg Monte Carlo temperature scan with the model's ground state (4 spins and 32 couplings per cell, supercells of some thousands of spins): 1.8 min on 16 vCPUs (AMD EPYC).", "Together these used 2.7 vCPU-hours."]}}